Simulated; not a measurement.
{"formula": "La3ScZn4", "space_group": "P4/mmm", "property": "relaxed structure and formation energy", "method": {"name": "r²SCAN", "program": "our DFT code", "known_error": "On alloys and other crystals with few anions or none in our tests, it missed measured formation enthalpies by 0.05 eV per atom and volumes by 1.5% on average. Its competing phases and elements may have used any of our builds. Put on one zero, their energies agreed within 0.13 meV per atom in nine of ten, but about one magnetic run in fifty ended in another state."}, "notes": ["A learned potential took the relaxation's first steps, and DFT finished it. No distortion of lower symmetry was looked for, except any that an order of spins or orbitals brings, so the crystal may be unstable against one.", "The hull is built from a list of measured and predicted phases of these elements, in the same method. Most of those were relaxed by a learned potential and then loosely by DFT, which in a few left the potential's cell as it was.", "In our tests the cohesive energies of 22 transition metals missed by 0.4 eV per atom on average, and a compound carries its elements' errors in proportion.", "The states at the Fermi level are averaged over about 0.1 eV.", "A label such as La1 counts that element's sites, in the structure's order.", "The formation energy is relative to double hcp La, hcp Sc (ferromagnetic in r²SCAN, unlike the real metal; the moments lower that metal by about 40 meV per Sc atom) and hcp Zn.", "Our list of phases has no other structure of this formula, so none was compared."], "caution": "Some of these results are doubtful; see the notes after them.", "values": {"formation_energy_eV_per_atom": -0.315, "energy_above_hull_meV_per_atom": 33, "cohesive_energy_eV_per_atom": 3.03, "band_gap_eV": 0.0, "states_at_fermi_level_per_eV_per_atom": 1.01, "unenhanced_sommerfeld_coefficient_mJ_per_K2_per_mol_of_atoms": 2.38, "density_g_per_cm3": 6.19, "volume_Å3_per_atom": 24.25, "magnetic_order": "ferromagnetic", "kind_of_order_is_decided_in_this_method": false, "net_moment_μB_per_formula_unit": 0.69, "dimensions_of_bonding": 3, "is_polar": false, "nearest_neighbours_Å": {"Zn–Zn": 2.82, "Sc–Zn": 2.91, "La–Zn": 3.21}, "neighbours": {"La1": "8 Zn at 3.21 Å and 6 La (4 at 3.60 and 2 at 3.96 Å)", "La2": "8 Zn (4 at 3.24 and 4 at 3.31 Å), 1 Sc at 3.52 Å and 5 La (4 at 3.60 and 1 at 3.96 Å)", "Sc": "8 Zn at 2.91 Å, 2 La at 3.52 Å and 4 Sc at 3.60 Å", "Zn1": "8 La (4 at 3.21 and 4 at 3.24 Å)", "Zn2": "1 Zn at 2.82 Å, 4 Sc at 2.91 Å and 4 La at 3.31 Å"}, "lowest_mixture_of_other_formulas": [{"formula": "LaZn", "space_group": "Pm-3m", "share_of_atoms": 0.75, "formation_energy_eV_per_atom": -0.329, "structure_is_from": "the Materials Project"}, {"formula": "ScZn", "space_group": "Pm-3m", "share_of_atoms": 0.25, "formation_energy_eV_per_atom": -0.407, "structure_is_from": "the Materials Project"}], "energy_above_that_mixture_meV_per_atom": 33}, "structure": {"cell": {"a": 3.599, "c": 14.976}, "sites": [["La", "1a", 0, 0, 0], ["La", "2g", 0, 0, 0.2647], ["Sc", "1b", 0, 0, 0.5], ["Zn", "2h", 0.5, 0.5, 0.1311], ["Zn", "2h", 0.5, 0.5, 0.4059]], "relaxed_in": "r²SCAN", "before_relaxation": {"source": "a calculated one from the Alexandria database", "space_group": "P4/mmm", "cell": {"a": 3.634, "c": 14.85}, "sites": [["La", "1a", 0, 0, 0], ["La", "2g", 0, 0, 0.264], ["Sc", "1b", 0, 0, 0.5], ["Zn", "2h", 0.5, 0.5, 0.1305], ["Zn", "2h", 0.5, 0.5, 0.4035]]}}, "repeats": [{"of": "relaxation and ground state", "report": ["VASP relaxed La₃ScZn₄ again in r²SCAN, from our DFT code's structure but with its own starting spins, with VASP's own PAW files and energies of the elements. Our DFT code's values are in brackets.", "It has space group P4/mmm, with a = 3.597 Å (3.599 Å), c = 14.952 Å (14.976 Å), and no atom shifted by more than 0.016 Å within the cell.", "Formation energy: −0.319 eV per atom (−0.315).", "Volume: 24.19 Å³ per atom (24.25).", "Gap: 0.00 eV (0.00).", "Net moment: 0.49 μB per formula unit (0.69).", "Largest site moment: 0.11 μB (0.14).", "Magnetism: undecided, since the lowest states are too close to rank with confidence. One has no moments, and the results here are for another, which is ferromagnetic, with a net moment of 0.49 μB per formula unit (μ₀M = 0.029 T). The moments within atomic spheres, whose radii are about 0.4 of each atom's shortest bond and so grow with it, are La1 −0.05, La2 0.11, Sc 0.07 μB. DFT often gives a metal weak moments that the real one lacks, so these may not be real.", "This is the lowest state found from seven collinear starts. On the structure relaxed from parallel spins, rougher runs with fewer k-points give the states these energies in meV per magnetic atom: parallel, 0; no moments, +1.6. With the full k-points, and relaxed only where that promised a gain, the best other state lies 1.1 meV per magnetic atom higher. The atoms that count as magnetic here are 2/3 of the La and all of the Sc."], "run_times": {"this_calculation": ["The learned potential PET-OMat, finite-difference Hessian to precondition DFT's relaxation (8 atoms): 9 s on 4 vCPUs (AMD EPYC)."]}}], "notes_on_the_results": {"notes": ["The magnetic order is undecided, since the lowest states are too close to rank with confidence. DFT often gives a metal weak moments that the real one lacks, so this one's may not be real."]}, "run_times": {"relaxation_and_ground_state": ["The learned potential PET-MAD, first guess at the structure, which DFT may not use (8 atoms): 20 s on 4 vCPUs (AMD EPYC).", "Our DFT code, r²SCAN single point, 8 runs (8 atoms): from 11 s (256 k-points, light settings) to 81 s (484 k-points, spin-polarised) on 4 vCPUs (AMD EPYC), summing to 4.2 min.", "Our DFT code, r²SCAN single point, 2 runs (16 atoms, 128 k-points, spin-polarised, light settings): 10 to 11 s each on 16 vCPUs (AMD EPYC).", "Our DFT code, r²SCAN relaxation, 2 runs (8 atoms): 19 s (484 k-points, 5 steps) and 56 s (256 k-points, spin-polarised, 9 steps) on 16 vCPUs (AMD EPYC).", "Our DFT code, r²SCAN single point with band energies (8 atoms, 484 k-points, bands at 123 k-points, spin-polarised): 29 s on 16 vCPUs (AMD EPYC).", "Together these used 51 vCPU-minutes."]}}